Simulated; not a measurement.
{"formula": "SrCaGe", "space_group": "Pnma", "property": "electric field gradients and quadrupole couplings", "method": {"name": "r²SCAN", "program": "dft", "known_error": "In our tests on 74 crystals, 83 quadrupole couplings of various elements lay typically 10% from the measured ones, and within 25% four times in five, though small ones can be far off."}, "notes": ["The gradients are for atoms at rest. Vzz is the tensor's principal value of largest size. A coupling is the size of eQVzz/h, for the isotope's tabulated quadrupole moment Q (Stone, IAEA, INDC(NDS)-0833, 2021)."], "caution": "Some of these results are doubtful; see the notes after them.", "values": {"sites": {"Sr": {"Vzz_1e21_V_per_m2": 2.89, "asymmetry": 0.56, "isotope": "87Sr", "quadrupole_coupling_size_MHz": 21.3, "highest_NQR_line_MHz": 3.47}, "Ca": {"Vzz_1e21_V_per_m2": 0.81, "asymmetry": 0.4, "Vzz_axis": "along a (towards a neighbouring Ge)", "isotope": "43Ca", "quadrupole_coupling_size_MHz": 0.802, "highest_NQR_line_MHz": 0.169}, "Ge": {"Vzz_1e21_V_per_m2": -1.2, "asymmetry": 0.89, "isotope": "73Ge", "quadrupole_coupling_size_MHz": 5.71, "highest_NQR_line_MHz": 0.888}}}, "structure": {"cell": {"a": 8.123, "b": 4.95, "c": 9.11}, "sites": [["Sr", "4c", 0.0216, 0.25, 0.1789], ["Ca", "4c", 0.1474, 0.25, 0.5748], ["Ge", "4c", 0.2681, 0.25, 0.8953]], "relaxed_in": "r²SCAN", "starting_structure": "a measured one from the Crystallography Open Database"}, "ground_state": {"method": "r²SCAN", "program": "dft", "energy_above_hull_meV_per_atom": 0, "magnetic_order": "none"}, "notes_on_the_results": {"notes": ["Where the asymmetry is near 1, Vzz's sign and axis say little.", "The remaining notes are on the crystal's structure and ground state.", "At its size, the gap in r²SCAN is typically 20 to 40% too narrow, by our tests, and can be under half the real one."]}, "run_times": {"this_property": ["r²SCAN single point with electric field gradients (12 atoms, 108 k-points): 20 s on 4 vCPUs (AMD EPYC)."]}}